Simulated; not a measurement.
{"formula": "HfTi3C4", "space_group": "Pm-3m", "property": "thermal expansion", "method": {"name": "the quasi-harmonic approximation to first order (Grüneisen's relation), by finite displacements in r²SCAN", "program": "The DFT code for the forces and stresses, with our own scripts for the phonons and their sums", "known_error": "In our test of r²SCAN on 24 metals, mostly elements, the mean coefficient near 300 K was typically 10% from the measured one, and nine in ten were within 27%."}, "notes": ["The phonons are frozen waves at one special wavevector, in a supercell of 32 atoms, with the crystal pulled and pushed by up to 0.8%.", "The modes and the stiffness are kept as at 0 K, so above 300 K a real crystal's coefficient usually rises further than these do.", "The full quasi-harmonic approximation, which lets the crystal soften as it swells and here, as a simplification, takes each frequency as a straight line in the strain, is no surer than the first order.", "In our test, a finer set of wavevectors typically moved the Grüneisen parameter of a group of modes by under 0.1, but by up to 0.4, and its mean frequency by up to 6%.", "The listed modes are at the volume of 0 K, and their Grüneisen parameters are for pressure from all sides. A single mode's is less sure than a group's, above all at a low frequency.", "Left out are defects, melting and other changes of phase, and any anharmonicity beyond the modes' shift with strain.", "A mean coefficient is over the directions, and at one temperature unless a range is named. The bulk moduli are Reuss's bound. Those at 0 and 300 K are the static lattice's at those temperatures' volumes, so they have only the softening that comes from swelling. The modes are grouped by frequency, and their Grüneisen parameters are weighted by heat capacity. Those, the thermal pressures and any compliances are at the volume of 0 K with zero-point motion, and the mean coefficient is the thermal pressure over three times the modulus there.", "Wavevectors q are in the reciprocal axes of the conventional cell.", "The values leave out spin–orbit coupling."], "values": {"mean_linear_expansion_at_300_K_1e-6_per_K": 6.4, "mean_linear_expansion_by_temperature_1e-6_per_K": {"100 K": 2.1, "200 K": 4.9, "300 K": 6.4, "400 K": 7.2, "500 K": 7.7, "700 K": 8.1, "1000 K": 8.4, "1300 K": 8.5}, "mean_linear_expansion_from_300_to_1000_K_1e-6_per_K": 7.9, "fully_quasi_harmonic_expansion_at_300_K_1e-6_per_K": 6.6, "mean_gruneisen_parameter_at_300_K": 1.74, "mean_frequency_by_half_of_the_modes_cm-1": {"lower": 251, "upper": 578}, "gruneisen_parameter_by_half_of_the_modes": {"lower": 1.9, "upper": 1.4}, "part_of_mean_expansion_by_half_of_the_modes_1e-6_per_K": {"lower": 4.4, "upper": 2.0}, "thermal_pressure_at_300_K_MPa_per_K": 4.8, "zero_point_swelling_percent_of_volume": 0.7, "volume_at_300_K_Å3_per_atom": 10.9, "density_at_300_K_g_per_cm3": 7.05, "static_bulk_modulus_GPa": 252, "bulk_modulus_at_0_K_GPa": 247, "bulk_modulus_at_300_K_GPa": 244, "heat_capacity_at_constant_pressure_at_300_K_J_per_K_mol_atoms": 18.1, "specific_heat_at_300_K_J_per_g_K": 0.392, "electrons_part_of_heat_capacity_J_per_K_mol_atoms": 0.1, "calculated_wavevectors": [{"at": "q = (1/4, 1/4, 1/4)", "modes_as_cm-1_and_gruneisen_parameter": [[139, 1.9], [139, 1.9], [182, 1.44], [215, 2.18], [215, 2.18], [252, 2.64], [271, 2.37], [271, 2.37], [294, 1.37], [342, 1.56], [342, 1.56], [348, 1.87], [467, 1.82], [467, 1.82], [476, 1.48], [511, 1.4], [511, 1.4], [548, 1.26], [604, 1.33], [612, 1.23], [612, 1.23], [687, 1.29], [687, 1.29], [755, 1.12]]}]}, "structure": {"cell": {"a": 4.419}, "sites": [["Hf", "1a", 0, 0, 0], ["Ti", "3c", 0, 0.5, 0.5], ["C", "1b", 0.5, 0.5, 0.5], ["C", "3d", 0.5, 0, 0]], "relaxed_in": "r²SCAN", "starting_structure": "a calculated one from the Alexandria database"}, "ground_state": {"method": "r²SCAN", "program": "dft", "energy_above_hull_meV_per_atom": 54, "magnetic_order": "none"}, "notes_on_the_results": {"notes": ["The wavevectors were chosen by the learned potentials PET-OMAD and PET-MAD, which give 7.0 and 7.3 × 10⁻⁶/K for the mean coefficient at 300 K, on structures that the potentials relaxed and DFT didn't. In our tests such a set typically missed a denser one's mean coefficient by 1%, and one time in ten by 4%.", "No mode at these wavevectors has a negative Grüneisen parameter.", "In DFT the crystal has no imaginary mode at the wavevectors that were calculated for these numbers, near the volume that zero-point motion gives it. The electrons are smeared by 0.25 eV, which can hide an instability that comes from states near the Fermi level. The crystal is stable throughout the zone in the learned potentials PET-OMAD, PET-MAD and PET-OMat, on structures that the potentials relaxed and DFT didn't.", "A separate calculation of its harmonic spectrum, by frozen waves, found no imaginary mode at its own wavevectors."]}, "run_times": {"this_property": ["The learned potential PET-OMAD, relaxation, and quasi-harmonic phonons in supercells (8-atom unit cell): 66 s on 4 vCPUs (AMD EPYC).", "The learned potential PET-MAD, relaxation, and quasi-harmonic phonons in supercells (8-atom unit cell): 82 s on 4 vCPUs (AMD EPYC).", "The learned potential PET-OMat, relaxation, and quasi-harmonic phonons in supercells (8-atom unit cell): 64 s on 4 vCPUs (AMD EPYC).", "r²SCAN single point, 6 runs (8 atoms, 11×11×11 k-mesh): 5 s each on 4 vCPUs (AMD EPYC), summing to 30 s.", "r²SCAN single point, 6 runs (32 atoms, 96 k-points): 23 to 81 s each on 16 vCPUs, summing to 5.1 min.", "Together these used 97 vCPU-minutes."]}}